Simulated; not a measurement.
{"formula": "K2SnAs2O6", "space_group": "P-3m1", "property": "refractive index and optical absorption", "method": {"name": "r²SCAN by independent particles, moved to HSE06's gap, without excitons, local fields, phonons or spin–orbit coupling", "program": "dft", "known_error": "In our tests on 54 crystals with direct gaps over 1.2 eV, it missed the refractive index measured below the gap by 3% on average, while Abbe numbers were about a quarter too high, and absorption near the edge was often only half the measured."}, "notes": ["Local fields, which are strong in a molecule or a molecular ion, would lower the index most along its bonds, and can halve the birefringence.", "Coordinates of k are in the reciprocal axes of the conventional cell.", "The remaining notes are on the crystal's structure and ground state.", "The gap in r²SCAN is typically 20 to 30% too narrow, by our tests."], "values": {"refractive_index_at_long_wavelengths": 1.82, "electronic_permittivity": 3.31, "refractive_index_at_589_nm": 1.85, "refractive_index_at_589_nm_by_polarisation": {"across c": 1.89, "along c": 1.78}, "birefringence_at_long_wavelengths": 0.093, "birefringence_at_589_nm": 0.104, "abbe_number": 35, "onset_of_direct_absorption_at_1_per_μm_eV": 4.72, "onset_above_band_gap_eV": 0.55, "onset_of_direct_absorption_at_10_per_μm_eV": 5.39, "direct_absorption_at_589_nm_per_μm": 0, "efficiency_of_an_ideal_solar_cell_0.5_μm_thick_by_direct_absorption_percent": 0.0}, "structure": {"cell": {"a": 5.579, "c": 6.389}, "sites": [["K", "2d", "1/3", "2/3", 0.4149], ["Sn", "1a", 0, 0, 0], ["As", "2d", "1/3", "2/3", 0.9328], ["O", "6i", 0.1719, 0.8281, 0.7987]], "relaxed_in": "r²SCAN", "starting_structure": "a calculated one, made by putting other elements into a structure from the Materials Project or the Crystallography Open Database and relaxing it with the learned potential PET-OMat"}, "ground_state": {"method": "r²SCAN", "program": "dft", "energy_above_hull_meV_per_atom": 32, "magnetic_order": "none"}, "notes_on_the_results": {"notes": ["Every transition is moved up by 0.84 eV, which makes the least direct gap 4.68 eV, as in HSE06. The band gap in HSE06 is 4.18 eV, and without phonons nothing is absorbed between the two.", "The transition across r²SCAN's least direct gap, at a point near k = (0, 0, 0.22), is weak: its Kane energy 2|p|²/m is 0.35 eV, as a mean over polarisations (0.00 across c and 1.1 along c). The first transition at that point whose mean Kane energy is 1 eV or more lies 1.08 eV higher.", "Some polarisation reaches 1 per μm at 4.68 eV, and at 5.29 eV all of them do, a spread of 0.60 eV. By axis, it is first reached at 5.29 eV across c and 4.68 eV along c.", "Up to 12 eV, the mean ε₂, smoothed by 0.1 eV, has peaks of 1.7 at 5.5 eV, 5.1 at 6.5 eV, 3.4 at 7.6 eV and 4.5 at 9.3 eV.", "The onsets share the error of HSE06's gap. In our tests on crystals other than halides to which it gave 4 to 6 eV, HSE06 missed 14 measured band gaps by 0.4 eV on average, nearly always too narrow, and 28 edges of absorption by as much, either way."]}, "run_times": {"this_property": ["HSE06 single point with band energies (11 atoms, 36 k-points, bands at 5 k-points): 33 s on 16 vCPUs (Intel Xeon).", "r²SCAN single point with independent-particle optics (11 atoms, 5×5×5 k-mesh, 86 bands, k·p interpolation between the k-points): 37 s on 4 vCPUs (Intel Xeon).", "r²SCAN single point with independent-particle optics (11 atoms, 5×5×5 k-mesh, 1 k-point for the optics, 21 empty bands): 12 s on 4 vCPUs (Intel Xeon).", "Together these used 12 vCPU-minutes."]}}